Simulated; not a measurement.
{"material": "amorphous Hf₉₀Zr₁₀ oxide", "family": "amorphous high-κ oxides", "design": {"base": "Hf", "second": "Zr", "second_percent": 10, "third": null, "third_percent": 0, "fourth": null, "fourth_percent": 0, "nitrogen": 0}, "nominal_atomic_percent": {"Hf": 30.0, "O": 66.67, "Zr": 3.33}, "method": "One cell of this glass, which learned potentials quenched from the melt and DFT then relaxed. One cell's values scatter about the glass's. Springs kept the hot anions from pairing. So fast a quench leaves more disorder than a real glass has, and the composition may really crystallise or unmix. VASP then calculated the cells in r²SCAN+rVV10 at one k-point, without spin. A learned potential proposes how the ions follow a strain or a field, and directions in which it slides are pinned. That can leave one cell's modulus a fifth too high. The moduli are Voigt's averages, an upper bound. Neighbours are counted within 1.32 times the cation's usual distance to its three nearest anions, and their means are over the cations. The mean bond length averages each kind of bond's median. The formation energy is from the elements' crystals and molecules, with no correction. The electrons' responses are plain r²SCAN's. The spectrum is of independent electrons on a finer mesh, with the empty bands raised by HSE06's shift. Tauc's line is fitted where α is 30,000 to 200,000 per cm, and no gap is given where it ends well below the cells' lowest transitions. The index is at 633 nm, from ε∞ in a finite field, with that spectrum's dispersion.", "check_against_measurements": {"summary": "Against measurements on dense films and bulk glasses of oxides and oxynitrides, this method's mean error, and its root-mean-square error in a change, were: density 1% low and 5% (45 cases); Young's modulus 18% low and 21% (29 cases); index 1% high and 3% (34 cases); dielectric constant κ 3% low and 37% (76 cases); Tauc gap 13% low and 23% (31 cases, and 1 with no value). Over amorphous materials of all sorts, they were 1% high and 2% for 50 bond lengths, and 1% high and 13% for 53 coordination numbers. No formation energy or thermal conductivity was compared.", "properties": {"density": {"bar": "met", "least_change_taken_as_resolved": "12%"}, "Young's modulus": {"bar": "missed, with an error in a change of 21% (23% among films), against a bar of 11% and 64% for predicting no change", "least_change_taken_as_resolved": "26%"}, "refractive index": {"bar": "missed, with an error in a change of 4.1% among films, against a bar of 3.5% and 19% for predicting no change", "least_change_taken_as_resolved": "7%"}, "dielectric constant κ": {"bar": "missed, with an error in a change of 37% (45% among films), against a bar of 15% and 90% for predicting no change", "least_change_taken_as_resolved": "57%"}, "Tauc gap": {"bar": "missed, with an error in a change of 23%, against a bar of 9% and 39% for predicting no change", "least_change_taken_as_resolved": "26%"}, "mean bond length": {"bar": "missed, with an error in a change of 2.7% among films, against a bar of 2% and 22% for predicting no change", "least_change_taken_as_resolved": "4%"}, "mean coordination number": {"bar": "missed, with an error in a change of 13% (15% among films), against a bar of 10% and 69% for predicting no change", "least_change_taken_as_resolved": "17%"}}}, "atoms_in_the_cell": {"Hf": 30, "O": 66, "Zr": 3}, "density_g_per_cm3": 9.15, "youngs_modulus_gpa": 142.652, "mean_coordination": 6.394, "mean_bond_length_angstrom": 2.091, "formation_energy_ev_per_atom": -3.715, "static_dielectric_constant": 23.681, "refractive_index": 2.113, "tauc_gap_ev": 5.47, "bulk_modulus_gpa": 135.77, "shear_modulus_gpa": 53.836, "electronic_dielectric_constant": 4.334, "hse06_gap_between_levels_at_gamma_ev": 5.333, "failures": [], "structure_from_the_learned_potential": {"cubic_cell_side_angstrom": 10.693, "positions_angstrom": {"Hf": [[2.508, 6.305, 5.301], [2.567, 7.586, 0.897], [3.475, 10.076, 5.533], [7.139, 4.871, 4.967], [4.99, 6.88, 7.247], [7.383, 1.797, 6.658], [0.603, 5.692, 2.874], [7.757, 0.472, 0.782], [7.674, 10.14, 3.967], [7.254, 4.642, 8.514], [5.188, 10.024, 1.793], [2.194, 5.348, 8.569], [9.898, 5.855, 9.997], [5.173, 1.785, 9.257], [3.511, 3.869, 2.891], [8.138, 5.879, 2.059], [1.846, 1.71, 7.83], [1.976, 3.079, 0.177], [5.0, 5.06, 0.227], [5.104, 7.094, 3.215], [10.208, 4.37, 6.239], [9.497, 2.895, 2.916], [9.415, 2.744, 9.774], [9.696, 10.124, 8.524], [10.158, 8.607, 1.485], [10.451, 0.762, 5.126], [9.654, 7.807, 5.342], [4.149, 3.337, 6.041], [1.823, 10.583, 10.487], [2.179, 0.527, 2.876]], "O": [[0.374, 1.583, 3.393], [4.907, 5.214, 2.3], [8.269, 6.425, 8.841], [6.645, 0.567, 2.557], [5.872, 1.0, 0.183], [4.503, 6.765, 5.105], [6.571, 0.31, 5.497], [9.68, 4.369, 8.216], [0.716, 6.78, 8.95], [0.469, 2.347, 6.468], [1.415, 1.423, 1.12], [3.398, 10.646, 1.164], [0.675, 6.818, 4.634], [5.439, 3.761, 4.655], [6.252, 0.566, 8.068], [4.393, 8.051, 1.54], [1.366, 9.324, 1.785], [8.799, 0.741, 9.744], [0.703, 4.409, 10.088], [8.91, 7.296, 0.456], [2.517, 8.736, 9.95], [0.697, 6.83, 1.09], [3.837, 9.99, 3.631], [8.258, 3.481, 5.978], [4.92, 8.917, 6.343], [1.716, 4.099, 1.998], [2.681, 6.501, 3.074], [3.427, 1.978, 3.372], [5.753, 8.326, 8.481], [3.415, 1.377, 6.486], [8.688, 1.46, 4.257], [8.982, 5.916, 5.673], [9.052, 0.527, 6.885], [9.849, 4.808, 1.715], [1.22, 5.373, 6.75], [2.362, 8.421, 6.067], [9.742, 9.674, 4.451], [6.955, 6.409, 3.675], [1.272, 10.431, 8.135], [2.766, 4.339, 4.731], [8.859, 9.991, 2.044], [10.631, 9.506, 10.282], [5.858, 3.631, 9.803], [6.197, 8.845, 3.254], [1.637, 0.014, 4.877], [0.597, 1.817, 9.487], [10.384, 8.554, 7.091], [6.516, 5.613, 6.773], [7.86, 4.113, 3.161], [8.114, 9.04, 8.629], [9.513, 7.185, 2.989], [3.874, 3.347, 0.771], [3.141, 7.079, 8.049], [6.704, 9.325, 0.483], [8.391, 4.442, 10.393], [5.683, 2.927, 7.277], [7.886, 2.643, 8.49], [3.16, 5.881, 10.507], [2.702, 3.368, 8.701], [8.989, 2.175, 1.086], [7.757, 8.605, 5.58], [10.537, 4.192, 4.17], [3.233, 1.047, 9.417], [6.557, 6.336, 0.855], [3.779, 5.061, 7.018], [5.685, 6.011, 9.175]], "Zr": [[1.577, 8.373, 7.985], [7.015, 7.677, 9.935], [6.715, 9.523, 7.103]]}}, "structure_relaxed_by_dft": {"cubic_cell_side_angstrom": 10.665, "positions_angstrom": {"Hf": [[2.504, 6.304, 5.305], [2.558, 7.559, 0.95], [3.488, 10.049, 5.504], [7.098, 4.882, 4.945], [4.973, 6.873, 7.231], [7.368, 1.799, 6.619], [0.647, 5.652, 2.869], [7.728, 0.508, 0.768], [7.641, 10.127, 3.936], [7.242, 4.639, 8.488], [5.174, 10.009, 1.751], [2.193, 5.324, 8.556], [9.883, 5.849, 9.991], [5.146, 1.785, 9.204], [3.634, 3.744, 2.895], [8.122, 5.858, 2.053], [1.839, 1.695, 7.828], [1.996, 3.091, 0.214], [4.987, 5.054, 0.222], [5.055, 7.125, 3.2], [10.17, 4.358, 6.22], [9.48, 2.886, 2.914], [9.409, 2.755, 9.742], [9.673, 10.094, 8.51], [10.117, 8.586, 1.507], [10.422, 0.75, 5.131], [9.626, 7.786, 5.301], [4.11, 3.317, 5.994], [1.811, 10.563, 10.464], [2.149, 0.478, 2.882]], "O": [[0.369, 1.562, 3.391], [4.845, 5.248, 2.286], [8.253, 6.416, 8.823], [6.615, 0.6, 2.543], [5.827, 0.982, 0.164], [4.497, 6.739, 5.101], [6.529, 0.31, 5.472], [9.647, 4.37, 8.197], [0.707, 6.747, 8.922], [0.452, 2.344, 6.468], [1.431, 1.439, 1.148], [3.374, 10.623, 1.163], [0.675, 6.789, 4.625], [5.385, 3.749, 4.571], [6.237, 0.576, 8.035], [4.433, 8.036, 1.451], [1.357, 9.294, 1.807], [8.779, 0.754, 9.71], [0.67, 4.364, 10.068], [8.876, 7.281, 0.476], [2.478, 8.706, 9.944], [0.672, 6.801, 1.075], [3.813, 9.862, 3.6], [8.227, 3.496, 5.959], [4.914, 8.883, 6.321], [1.804, 4.112, 2.026], [2.669, 6.661, 3.03], [3.443, 1.876, 3.475], [5.732, 8.32, 8.462], [3.401, 1.375, 6.485], [8.658, 1.477, 4.287], [8.941, 5.897, 5.62], [9.018, 0.51, 6.867], [9.849, 4.78, 1.722], [1.21, 5.354, 6.734], [2.375, 8.401, 6.065], [9.717, 9.649, 4.411], [6.901, 6.391, 3.634], [1.249, 10.408, 8.12], [2.77, 4.374, 4.644], [8.827, 9.996, 2.025], [10.582, 9.472, 10.272], [5.831, 3.616, 9.755], [6.196, 8.838, 3.219], [1.632, 10.663, 4.893], [0.617, 1.794, 9.502], [10.361, 8.532, 7.058], [6.49, 5.597, 6.757], [7.85, 4.105, 3.164], [8.093, 9.01, 8.609], [9.474, 7.173, 3.002], [3.914, 3.29, 0.803], [3.132, 7.048, 8.036], [6.717, 9.319, 0.472], [8.371, 4.434, 10.38], [5.659, 2.923, 7.206], [7.874, 2.647, 8.45], [3.126, 5.83, 10.489], [2.711, 3.343, 8.715], [8.968, 2.188, 1.084], [7.735, 8.583, 5.545], [10.529, 4.175, 4.161], [3.228, 1.01, 9.382], [6.55, 6.297, 0.842], [3.744, 5.03, 6.987], [5.658, 6.004, 9.15]], "Zr": [[1.57, 8.347, 7.98], [6.99, 7.665, 9.921], [6.708, 9.501, 7.082]]}}, "run_times": ["melt and quench on the learned potential PET-MAD-S 1.6 (with VASP's single points, to correct its pressure), 6 runs (99 to 102 atoms): 5,102 to 7,380 s each on 4 vCPUs (AMD EPYC).", "r²SCAN+rVV10 relaxation in VASP, 6 runs (99 to 102 atoms): 440 to 581 s each on 16 vCPUs (AMD EPYC).", "r²SCAN response to a field in VASP, 4 runs (99 to 102 atoms): 1,794 to 3,286 s each on 16 vCPUs (AMD EPYC).", "r²SCAN+rVV10 force constants in VASP, 4 runs (99 to 102 atoms): 627 to 1,056 s each on 16 vCPUs (AMD EPYC).", "r²SCAN+rVV10 elastic constants in VASP, 6 runs (99 to 102 atoms): 819 to 1,958 s each on 16 vCPUs (AMD EPYC, Intel Xeon).", "HSE06 levels in VASP, 4 runs (99 to 102 atoms): 276 to 359 s each on 16 vCPUs (AMD EPYC).", "r²SCAN optical spectrum in VASP, 4 runs (99 to 102 atoms): 542 to 834 s each on 16 vCPUs (AMD EPYC, Intel Xeon)."]}